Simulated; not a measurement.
{"formula": "ZrGe2O6", "space_group": "C2/c", "property": "electronic permittivity and Born charges", "method": {"name": "HSE06 perturbation theory, with the ions held, on the structure from r²SCAN", "program": "dft", "known_error": "In our tests of HSE06 on 19 crystals without moments, the electronic permittivity was typically 2% from the measured one, and at worst 35% too low."}, "notes": ["The indices and the reflectance, at normal incidence, hold well below the gap and above the vibrations, and the polarisability is by Clausius and Mossotti's relation. A single permittivity is a mean over directions, and the single index and the reflectance follow from the mean electronic permittivity. The principal indices are listed lowest first, and the birefringence is their spread.", "Tensors have x along a and y in the plane of a and b, and a Born tensor is that of the atom at its site's listed position, with a row for each direction of the field. An element's sites are numbered in the structure's order.", "The structure's stability wasn't tested in HSE06.", "The remaining notes are on the crystal's structure and ground state.", "The gap in r²SCAN is typically 20 to 30% too narrow, by our tests."], "structure": {"cell": {"a": 10.239, "b": 9.358, "c": 5.659, "beta": 109.38}, "sites": [["Zr", "4e", 0, 0.1094, 0.25], ["Ge", "8f", 0.2014, 0.4182, 0.2507], ["O", "8f", 0.1159, 0.0618, 0.6303], ["O", "8f", 0.1339, 0.492, 0.9538], ["O", "8f", 0.1455, 0.2426, 0.23]], "relaxed_in": "r²SCAN", "starting_structure": "a calculated one from the Alexandria database"}, "values": {"electronic_permittivity": 3.09, "refractive_index": 1.76, "principal_refractive_indices": [1.725, 1.762, 1.782], "birefringence": 0.057, "reflectance_below_the_gap": 0.075, "electronic_polarisability_Å3_per_formula_unit": 12.5, "electronic_permittivity_tensor": [[3.15, 0, 0.07], [0, 3.1, 0], [0.07, 0, 3.0]], "born_charges_e": [{"site": "Zr", "mean": 4.96, "tensor": [[5.42, 0, 0.27], [0, 5.05, 0], [0.06, 0, 4.41]]}, {"site": "Ge", "mean": 3.65, "tensor": [[3.54, 0.88, -0.02], [0.29, 3.66, -0.07], [0.06, 0.17, 3.77]]}, {"site": "O1", "mean": -2.21, "tensor": [[-2.49, -0.64, -0.49], [-0.55, -1.72, 0.62], [-0.33, 0.46, -2.43]]}, {"site": "O2", "mean": -1.78, "tensor": [[-1.43, -0.27, 0.4], [-0.26, -1.52, 0.77], [0.31, 0.76, -2.4]]}, {"site": "O3", "mean": -2.14, "tensor": [[-2.33, -1.38, -0.03], [-1.38, -2.94, 0.02], [-0.08, -0.15, -1.14]]}]}, "ground_state": {"method": "r²SCAN", "program": "dft", "energy_above_hull_meV_per_atom": 69, "magnetic_order": "none"}, "run_times": {"this_property": ["HSE06 single point (18 atoms, 12 k-points): 11 s on 16 vCPUs (AMD EPYC).", "HSE06 DFPT permittivity and Born charges with their ground state (18 atoms, 12 k-points): 3.6 min on 16 vCPUs (AMD EPYC).", "Together these used 61 vCPU-minutes."]}}